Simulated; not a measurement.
{"formula": "Bi6ZrO8(PO4)2", "space_group": "C2", "property": "electric field gradients and quadrupole couplings", "method": {"name": "r²SCAN", "program": "dft", "known_error": "In our tests on 74 crystals, 83 quadrupole couplings of various elements lay typically 10% from the measured ones, and within 25% four times in five, though small ones can be far off."}, "notes": ["The gradients are for atoms at rest. Vzz is the tensor's principal value of largest size. A coupling is the size of eQVzz/h, for the isotope's tabulated quadrupole moment Q (Stone, IAEA, INDC(NDS)-0833, 2021, and for Bi arXiv:2503.19488). A site's number counts its element's sites in the structure's order. The gradients are calculated with harder PAW data than usual, which can change the gradients at elements other than Bi by about a tenth.", "Spin–orbit coupling is left out, which can move the gradients at and beside Bi. In our tests it moved some heavy elements' by next to nothing, and Bi's in Bi₂Se₃ by over half.", "The remaining notes are on the crystal's structure and ground state.", "With spin–orbit coupling a gap in r²SCAN is usually too narrow, so it needn't be nearer the real one than the gap without."], "caution": "Some of these results are doubtful; see the notes after them.", "structure": {"cell": {"a": 15.544, "b": 5.476, "c": 11.421, "beta": 132.69}, "sites": [["Bi", "4c", 0.0088, 0, 0.35], ["Bi", "4c", 0.1649, 0.4969, 0.6778], ["Bi", "4c", 0.1795, 0.5591, 0.0169], ["Zr", "2a", 0, 0.9924, 0], ["P", "4c", 0.1341, 0.4889, 0.2798], ["O", "2b", 0, 0.2511, 0.5], ["O", "2b", 0, 0.7656, 0.5], ["O", "4c", 0.0508, 0.7039, 0.1678], ["O", "4c", 0.0708, 0.2521, 0.175], ["O", "4c", 0.1402, 0.474, 0.4174], ["O", "4c", 0.1463, 0.7383, 0.8187], ["O", "4c", 0.1473, 0.232, 0.8144], ["O", "4c", 0.153, 0.9319, 0.0577], ["O", "4c", 0.2501, 0.5139, 0.3198]], "relaxed_in": "r²SCAN", "starting_structure": "a guess, made by putting other elements into another crystal's structure, and relaxing or resizing it with learned potentials"}, "values": {"sites": {"Bi1": {"Vzz_1e21_V_per_m2": -34.2, "asymmetry": 0.54, "Vzz_axis": "at 53° to its shortest bond (to O)", "isotope": "209Bi", "quadrupole_coupling_size_MHz": 349, "highest_NQR_line_MHz": 56.8}, "Bi2": {"Vzz_1e21_V_per_m2": -22.3, "asymmetry": 0.51, "Vzz_axis": "at 44° to its shortest bond (to O)", "isotope": "209Bi", "quadrupole_coupling_size_MHz": 228, "highest_NQR_line_MHz": 37.2}, "Bi3": {"Vzz_1e21_V_per_m2": -50.1, "asymmetry": 0.35, "Vzz_axis": "at 54° to its shortest bond (to O)", "isotope": "209Bi", "quadrupole_coupling_size_MHz": 511, "highest_NQR_line_MHz": 84.3}, "Zr": {"Vzz_1e21_V_per_m2": -13.5, "asymmetry": 0.25, "isotope": "91Zr", "quadrupole_coupling_size_MHz": 57.6, "highest_NQR_line_MHz": 17.1}, "P": {"Vzz_1e21_V_per_m2": -4.29, "asymmetry": 0.65}, "O1": {"Vzz_1e21_V_per_m2": 1.25, "asymmetry": 0.85, "isotope": "17O", "quadrupole_coupling_size_MHz": 0.772, "highest_NQR_line_MHz": 0.209}, "O2": {"Vzz_1e21_V_per_m2": 2.7, "asymmetry": 0.79, "isotope": "17O", "quadrupole_coupling_size_MHz": 1.67, "highest_NQR_line_MHz": 0.457}, "O3": {"Vzz_1e21_V_per_m2": 8.57, "asymmetry": 0.1, "isotope": "17O", "quadrupole_coupling_size_MHz": 5.31, "highest_NQR_line_MHz": 1.59}, "O4": {"Vzz_1e21_V_per_m2": 8.52, "asymmetry": 0.04, "isotope": "17O", "quadrupole_coupling_size_MHz": 5.28, "highest_NQR_line_MHz": 1.58}, "O5": {"Vzz_1e21_V_per_m2": 8.2, "asymmetry": 0.12, "isotope": "17O", "quadrupole_coupling_size_MHz": 5.07, "highest_NQR_line_MHz": 1.52}, "O6": {"Vzz_1e21_V_per_m2": -4.76, "asymmetry": 0.66, "isotope": "17O", "quadrupole_coupling_size_MHz": 2.95, "highest_NQR_line_MHz": 0.826}, "O7": {"Vzz_1e21_V_per_m2": -4.4, "asymmetry": 0.76, "isotope": "17O", "quadrupole_coupling_size_MHz": 2.72, "highest_NQR_line_MHz": 0.75}, "O8": {"Vzz_1e21_V_per_m2": 3.78, "asymmetry": 0.71, "isotope": "17O", "quadrupole_coupling_size_MHz": 2.34, "highest_NQR_line_MHz": 0.65}, "O9": {"Vzz_1e21_V_per_m2": 7.74, "asymmetry": 0.09, "isotope": "17O", "quadrupole_coupling_size_MHz": 4.79, "highest_NQR_line_MHz": 1.44}}}, "ground_state": {"method": "r²SCAN", "program": "dft", "energy_above_hull_meV_per_atom": 0, "magnetic_order": "none"}, "notes_on_the_results": {"notes": ["By Löwdin's projections, Bi1's p orbital along the axis of Vzz holds 0.62 electrons, and the two across it 0.49 each on average; Bi2's p orbital along the axis of Vzz holds 0.57 electrons, and the two across it 0.50 each on average; Bi3's p orbital along the axis of Vzz holds 0.64 electrons, and the two across it 0.50 each on average. These counts move charge from anions to cations, so they compare only between sites with like neighbours, and to about 0.03 electron. In our tests an imbalance of under 0.2 electron followed the gradient poorly.", "Where the asymmetry is near 1, Vzz's sign and axis say little.", "The remaining notes are on the crystal's structure and ground state.", "Without spin–orbit coupling, a wide gap in r²SCAN of an oxide of Bi is typically within about 10% of the measured edge of absorption."]}, "run_times": {"this_property": ["r²SCAN single point with electric field gradients (25 atoms, 144 k-points, 800 eV cutoff): 50 s on 16 vCPUs (AMD EPYC).", "r²SCAN single point (25 atoms, 144 k-points): 28 s on 16 vCPUs (AMD EPYC).", "Together these used 21 vCPU-minutes."]}}